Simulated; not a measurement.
{"formula": "LaAm2N3", "space_group": "C2/m", "property": "magnetic ground state among collinear orders", "method": {"name": "r²SCAN", "program": "dft", "known_error": "On compounds of Ce, Yb and the actinides in our tests, it told rightly whether a magnet has a net moment or is an antiferromagnet in 29 of 41, and gave moments to 30 of 43 that have no magnetic order."}, "notes": ["The moments are spins alone, and a site's is that within a sphere whose radius is about 0.4 of its atom's shortest bond.", "A label such as Am1 counts that element's sites, in the structure's order.", "The values with spin–orbit coupling rest on a further run, with no atom moved and the spins started along c. All the others leave it out.", "The polarisation is averaged over about 0.1 eV.", "Nearly all the compounds of Am from which the hull is built are copies of like elements' compounds, so a missing competing phase is likelier than usual.", "A partly filled 5f shell has several states in r²SCAN, and a calculation can end in one that is up to 0.1 eV per atom above the lowest, with another gap and another ranking of the magnetic orders. In our tests, r²SCAN's volumes for metals with moments on americium ran from 4 to 15% too large. In our tests against measurement, r²SCAN bound trivalent americium too weakly, by about 0.8 eV for each Am atom, and tetravalent by 0.4. So it can make americium divalent where it really isn't.", "The moments on americium are the spins alone, without the orbital moment. In trivalent americium, the usual kind, the orbital moment cancels the spin, so americium may really have no moment.", "The fillings of the 5f orbitals in these states weren't compared, so some of the difference between them may not be a coupling of the spins.", "r²SCAN can give a metal moments that are too large, or that the real one lacks, and can choose the wrong order."], "caution": "Some of these results are doubtful; see the notes after them.", "structure": {"cell": {"a": 6.232, "b": 10.808, "c": 6.234, "beta": 109.4}, "sites": [["La", "4g", 0, 0.3329, 0], ["Am", "2a", 0, 0, 0], ["Am", "2d", 0, 0.5, 0.5], ["Am", "4h", 0, 0.1641, 0.5], ["N", "4i", 0.2331, 0, 0.7412], ["N", "8j", 0.248, 0.1591, 0.2647]], "relaxed_in": "r²SCAN", "starting_structure": "a guess, made by putting other elements into another crystal's structure, with its cell estimated from like compounds, by learned potentials and a fit to DFT's volumes"}, "values": {"magnetic_order": "ferromagnetic", "kind_of_order_is_decided_in_this_method": true, "net_moment_μB_per_formula_unit": 12.0, "magnetisation_T": 1.41, "site_moments_μB": {"La": 0.08, "Am1": 5.6, "Am2": 5.5, "Am3": 5.52, "N1": -0.28, "N2": -0.3}, "spin_polarisation_at_fermi_level_percent": 98, "with_spin_orbit": {"sizes_of_spin_moments_μB": {"Am": {"from": 5.27, "to": 5.37}, "N": 0.26}, "net_spin_moment_μB_per_formula_unit": 11.64}, "without_it_on_the_same_k_points": {"sizes_of_spin_moments_μB": {"Am": {"from": 5.5, "to": 5.6}, "N": 0.29}, "net_spin_moment_μB_per_formula_unit": 12.0}, "list_of_orders": [{"order": "parallel spins", "energy_meV_per_magnetic_atom": 0}, {"order": "spins opposed in none of the Am3–Am3 pairs at 3.55 Å, none of the Am2–Am3 pairs at 3.59 Å, half of the Am1–Am3 pairs at 3.59 Å, none of the Am3–Am3 pairs at 3.63 Å, half of the Am1–Am2 pairs at 5.09 Å and half of the Am1–Am3 pairs at 5.11 Å", "energy_meV_per_magnetic_atom": 100}, {"order": "spins opposed in none of the Am3–Am3 pairs at 3.55 Å, none of the Am2–Am3 pairs at 3.59 Å, none of the Am1–Am3 pairs at 3.59 Å, all of the Am3–Am3 pairs at 3.63 Å, none of the Am1–Am2 pairs at 5.09 Å and all of the Am1–Am3 pairs at 5.11 Å", "energy_meV_per_magnetic_atom": 101}, {"order": "spins opposed in none of the Am3–Am3 pairs at 3.55 Å, none of the Am2–Am3 pairs at 3.59 Å, all of the Am1–Am3 pairs at 3.59 Å, none of the Am3–Am3 pairs at 3.63 Å, all of the Am1–Am2 pairs at 5.09 Å and all of the Am1–Am3 pairs at 5.11 Å", "energy_meV_per_magnetic_atom": 161}]}, "ground_state": {"method": "r²SCAN", "program": "dft", "energy_above_hull_meV_per_atom": 27}, "notes_on_the_results": {"notes": ["By their coarse meshes of k-points, the list's energies can be several meV off.", "The pairs that N bridges at over 140° are Am–N–Am at 5.09 Å (176°) and 5.11 Å (174°).", "This is the lowest state found from 17 collinear starts. The list's distances and energies, per Am, are from rougher runs with fewer k-points, on the structure relaxed from parallel spins. With the two compared states relaxed and with the full k-points, the best other state lies 85 meV per Am higher. The list leaves out further states, from +110 up.", "The minority spin has a gap of 0.96 eV, with the Fermi level within 0.05 eV of its upper edge. DFT can miss strong correlation in the 5f bands of americium, so the real states at the Fermi level may be quite different.", "Spin–orbit coupling takes the ground state's density of states at the Fermi level from 0.51 to 0.80 per eV per atom. So large a change may come from a sharp peak, and is then unreliable."]}}